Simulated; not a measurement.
{"formula": "C8H24O12Si8", "space_group": "R-3", "property": "orbital make-up of the electronic states", "method": {"name": "r²SCAN+rVV10, with Löwdin's projections of the states", "program": "our DFT code", "known_error": "In our tests on 61 crystals, our DFT code and VASP agreed within 0.05 eV on a centre and 1 point on a share nine times in ten, but another choice of orbitals often changes a share by 10 to 60% of itself, and typically moves a centre by 0.1 eV, or by 0.3 for an early metal's d and 0.7 for a metal's p."}, "notes": ["Our DFT code projects the states on free atoms' orbitals, made orthogonal by Löwdin's method, and our own script averages over energy, so counts and shares are approximate.", "A shell's centre is the mean energy of the middle 80% of its filled states, over all its element's atoms, and its marks are the means around their 10% and 90% points. Its count includes its share of the bonds, so a formally empty shell has one too.", "Energies are from the valence-band top, and states are counted down to −12 eV. A shell may have gaps between its marks, so its centre is a mean and needn't be a level. Weight in a distant band can pull a mark far out, and the centre too.", "The shares of the highest filled and the lowest empty state are means over any states that are degenerate with them. Those within 0.3 eV can differ, since a flatter band nearby can outweigh that state.", "The remaining notes are on the crystal's structure and ground state.", "In a crystal of molecules, the gap in r²SCAN+rVV10 was typically 35 to 45% narrower than by G₀W₀ in our tests."], "caution": "Some of these results are doubtful; see the notes after them.", "structure": {"cell": {"a": 12.199, "c": 12.738}, "sites": [["H", "18f", 0.0129, 0.2775, 0.1717], ["H", "18f", 0.018, 0.9267, 0.6129], ["H", "18f", 0.0266, 0.249, 0.5007], ["H", "18f", 0.0357, 0.611, 0.0495], ["Si", "6c", 0, 0, 0.2127], ["Si", "18f", 0.0156, 0.7987, 0.0708], ["C", "6c", 0, 0, 0.3567], ["C", "18f", -0.0041, 0.3017, 0.5502], ["O", "18f", 0.0173, 0.884, 0.1696], ["O", "18f", 0.0836, 0.5326, 0.6601]], "relaxed_in": "r²SCAN+rVV10", "starting_structure": "a measured one from the Crystallography Open Database"}, "values": {"filled_shells": {"H 1s": {"electrons_per_atom": 0.8, "centre_eV": -4.86, "lower_mark_eV": -11.0, "upper_mark_eV": -2.0}, "Si 3p": {"electrons_per_atom": 1.1, "centre_eV": -4.39, "lower_mark_eV": -9.7, "upper_mark_eV": -1.2}, "C 2p": {"electrons_per_atom": 3.7, "centre_eV": -2.42, "lower_mark_eV": -3.6, "upper_mark_eV": -0.6}, "O 2p": {"electrons_per_atom": 5.2, "centre_eV": -2.74, "lower_mark_eV": -6.8, "upper_mark_eV": -0.6}}, "shares_within_0.3_eV_of_the_valence_band_top_percent": {"O 2p": 98, "C 2p": 1, "the rest": 1}, "shares_within_0.3_eV_of_the_conduction_band_bottom_percent": {"H 1s": 34, "Si 3p": 7, "O 2p": 4, "C 2p": 2, "the rest": 54}, "shares_of_the_highest_filled_state_percent": {"O 2p": 98, "C 2p": 1, "the rest": 1}, "shares_of_the_lowest_empty_state_percent": {"H 1s": 36, "Si 3p": 4, "O 2p": 3, "C 2p": 1, "the rest": 56}}, "ground_state": {"method": "r²SCAN+rVV10", "program": "our DFT code", "energy_above_hull_meV_per_atom": 20, "magnetic_order": "none"}, "notes_on_the_results": {"notes": ["What a shell has below the lowest energy that is counted, as in the 2s bands of N, O and F, is left out, so its count can be short. That limit may run through a band here, so the marks and centres of H 1s may depend on it.", "The rest of the states lies in shells that aren't named, such as most elements' outer s, or in no orbital, as between the atoms. At the conduction-band bottom it is so large that the named shells are a poor description."]}, "run_times": {"this_property": ["Our DFT code, r²SCAN+rVV10 single point with density of states (52 atoms, 3×3×3 k-mesh, 7×7×7 k-mesh for the density of states): 36 s on 16 vCPUs (AMD EPYC)."]}}